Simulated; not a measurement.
{"formula": "BaMg3(CO3)4", "space_group": "R32", "property": "point defect", "of": {"defect": "Al on Mg's site"}, "method": {"name": "HSE06 supercell at one k-point, with the atoms held where r²SCAN left them after a search in PBEsol, and corrected for its size", "program": "VASP 6.6.1, with our DFT code for the band gap and the permittivities, and pydefect 0.10.1 for the correction"}, "notes": ["Charges from +1 to −3 were calculated, in a supercell of 80 atoms whose images lie 9.6 Å apart. There, at one mean-value k-point, away from Γ, VASP relaxed 20 defect structures with PBEsol, and then, with r²SCAN, the best at each charge that the defect held. A relaxation stops, often at its first step in the second functional, once it is predicted to gain under 4 meV more in the first or 8 meV in the second, and that gain is counted. One that runs out of steps may have up to 50 meV left. The size correction (after Kumagai and Oba) uses a static permittivity of 8 to 20 by axis.", "This Al has its usual valence at a charge of +1, so at −2 the last electrons may be trapped on the host's atoms beside it. Only the nearest neighbours are listed, so longer bonds may be left out.", "The remaining notes are on the crystal's structure and ground state.", "The gap in r²SCAN is typically 20 to 30% too narrow, by our tests."], "caution": "Some of these results are doubtful; see the notes after them.", "structure": {"cell": {"a": 9.638, "c": 8.128}, "sites": [["Ba", "3a", 0, 0, 0], ["Mg", "9d", 0.5488, 0, 0], ["C", "3b", 0, 0, 0.5], ["C", "9e", 0.4496, 0, 0.5], ["O", "9e", 0.5854, 0, 0.5], ["O", "9e", 0.8659, 0, 0.5], ["O", "18f", 0.0121, 0.2164, 0.2007]], "relaxed_in": "r²SCAN", "starting_structure": "a calculated one from the Alexandria database"}, "values": {"host_band_gap_eV": 6.81, "stable_charges": null, "transition_levels": [{"charges": "+1/-1", "above_valence_band_eV": null, "below_conduction_band_eV": null}, {"charges": "-1/-2", "above_valence_band_eV": null, "below_conduction_band_eV": null}]}, "ground_state": {"method": "r²SCAN", "program": "our DFT code", "energy_above_hull_meV_per_atom": 36, "magnetic_order": "none"}, "notes_on_the_results": {"notes": ["VASP then ran HSE06 on four of the defect's structures and on the perfect cell, with the atoms held. Those are the states that were stable in r²SCAN or might become so, and the hybrid hasn't tested any other charge. The valence-band top is the perfect cell's highest level, moved by r²SCAN's step from its k-point to the true top, and the gap of 6.8 eV is HSE06's by our DFT code.", "The study in r²SCAN has these doubts. At a charge of −1, but for the move of the conduction-band bottom to HSE06's, electrons are bound hardly more deeply than in the perfect crystal, if at all, and may lie on the host. So that charge isn't counted. Whether a charge more negative than +1 is stable isn't known, since that turns on an energy that this method can't give. The hybrid ran only on its structures, so a level beside a charge of −1 isn't settled here either.", "As the Fermi level rises through the gap, the defect's charge seems to go from +1 to −1, then −2. (+1/−1) isn't settled, and came out 4.64 eV above the valence-band top and 2.17 eV below the conduction-band bottom. It takes more than one electron at once (negative U), and there the charge 0 lies 0.81 eV higher. (−1/−2) isn't settled, and came out 5.72 eV above the valence-band top and 1.10 eV below the conduction-band bottom.", "Counting from the valence-band top, the study from r²SCAN's energies, in the same gap, has (+1/−1) at 4.55 eV; (−1/−2) at 5.57 eV. Not all of that study's levels are settled.", "At a charge of +1, it has 6 O at 1.88 to 2.00 Å, where Mg had 6 O at 2.02 to 2.15 Å. At a charge of −1, it has 6 O at 1.75 to 2.15 Å, where Mg had 6 O at 2.02 to 2.15 Å, and one C atom has moved 1.5 Å away from the defect's site. At a charge of −2, with one unpaired electron and 52% of the atoms' spin on one C, it has 6 O at 1.75 to 2.12 Å, where Mg had 6 O at 2.02 to 2.15 Å, and one C atom has moved 1.5 Å away from the defect's site.", "HSE06 often makes so wide a gap too narrow, by a few tenths of an eV or, in the widest, by over 2 eV, so levels may lie further from one edge or both than is given, and one just inside the true gap may be missed."], "on_the_method": {"known_error": "Twenty donors' levels were 0.13 eV from measured ones on average, but the eight deeper than 0.1 eV were 0.3 off and the worst 1.2."}}, "run_times": {"this_property": ["Our DFT code, r²SCAN single point (20 atoms, 54 k-points): 11 s on 4 vCPUs (AMD EPYC).", "Our DFT code, HSE06 single point with band energies (20 atoms, 3×3×3 k-mesh, bands at 4 k-points): 45 s on 16 vCPUs (AMD EPYC).", "Our DFT code, r²SCAN single point with band energies (20 atoms, 100 k-points, bands at 4 k-points): 13 s on 4 vCPUs (AMD EPYC).", "Our DFT code, r²SCAN DFPT Γ-point phonons, permittivity and Born charges with their ground state (20 atoms, 54 k-points, further k-points of its own for the field's response): 33 s on 16 vCPUs (AMD EPYC).", "pydefect, finite-size charge corrections, 29 runs: 2 to 3 s each on 4 vCPUs, summing to 70 s.", "Its runs, timed or not, include those on the perfect crystal, and the semilocal search for the defect's structures."]}}